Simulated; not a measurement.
{"formula": "Cu2Sb", "space_group": "C2/m", "property": "Mössbauer parameters", "of": {"nucleus": "121Sb"}, "method": {"name": "r²SCAN+rVV10", "program": "dft", "known_error": "In our tests its isomer shifts missed 16 measured ones by 0.5 mm/s on average, and its quadrupole couplings missed 83 measured ones of various elements, three of them Sb's, by 10% in the median."}, "notes": ["The parameters are for atoms at rest. Velocities are for the γ ray of 37.13 keV. The coupling is eQVzz, for the ground level's tabulated quadrupole moment Q of −543 mb (Stone, IAEA, INDC(NDS)-0833, 2021).", "The isomer shift is against InSb, from the density at the nucleus by a straight line that is fitted to the measured shifts of 16 sites. In our tests that line put InSb itself at +0.47 mm/s, and not at zero. How well it ranks similar crystals hasn't been tested.", "Spin–orbit coupling is left out, which can move the gradients at and beside Sb. In our tests it moved some heavy elements' by next to nothing, and Bi's in Bi₂Se₃ by over half."], "caution": "The crystal's structure or ground state is in some doubt; see the notes after the results.", "structure": {"cell": {"a": 8.301, "b": 3.942, "c": 6.338, "beta": 104.1}, "sites": [["Cu", "4i", 0.1014, 0, 0.1847], ["Cu", "4i", 0.3833, 0, 0.0816], ["Sb", "4i", 0.1796, 0, 0.6771]], "relaxed_in": "r²SCAN+rVV10", "starting_structure": "a calculated one from the Alexandria database"}, "values": {"sites": {"Sb": {"isomer_shift_mm_per_s": -1.35, "quadrupole_coupling_mm_per_s": 2.47, "Vzz_1e21_V_per_m2": -5.63, "asymmetry": 0.77, "Vzz_axis": "along b"}}}, "ground_state": {"method": "r²SCAN+rVV10", "program": "dft", "energy_above_hull_meV_per_atom": 89, "magnetic_order": "none"}, "notes_on_the_results": {"notes": ["By Löwdin's projections, Sb's valence shell holds 1.80 s and 3.68 p electrons, of which the p orbital along the axis of Vzz holds 1.25 electrons, and the two across it 1.22 each on average. These counts move charge from anions to cations, so they compare only between sites with like neighbours, and to about 0.03 electron. In our tests an imbalance of under 0.2 electron followed the gradient poorly. In a few test crystals an s electron was worth about −19 mm/s of shift, and a p electron +1.", "The remaining notes are on the crystal's structure and ground state.", "The crystal's strongest bonds, judged by their lengths, formed layers before its relaxation, and now form a three-dimensional network.", "Started from a learned potential's guess instead, DFT relaxes the crystal into another form, with space group R-3m and 18.33 Å³ per atom, which is 5 meV per atom lower.", "Another structure of this formula, a measured one (COD 9008317) in space group P4/nmm, lies 66 meV per atom below the crystal."]}, "run_times": {"this_property": ["r²SCAN+rVV10 single point with electric field gradients, 2 runs (6 atoms): 27 s (4,224 k-points) and 27 s (1,920 k-points) on 16 vCPUs.", "r²SCAN+rVV10 single point (6 atoms, 1,029 k-points): 13 s on 16 vCPUs (AMD EPYC).", "Together these used 18 vCPU-minutes."]}}